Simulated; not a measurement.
{"formula": "Li3Ga(BO3)2", "space_group": "P-1", "property": "lattice thermal conductivity", "of": {"temperature_K": 300}, "method": {"name": "the phonons' Boltzmann equation with three-phonon, four-phonon and isotope scattering, and wave-like tunnelling between branches, on forces from r²SCAN", "program": "The DFT code, phono3py 4.13 and FourPhonon 1.3, with our own scripts for the force constants", "known_error": "In our test of r²SCAN near 300 K on 44 crystals that are bonded in three dimensions, it lay typically 13% above single crystals' measured values and 50% above polycrystals', and one in ten was off by a factor of 2."}, "notes": ["The crystal is taken as perfectly ordered, and any mixing of its elements on one kind of site, as in a solid solution, would usually lower the conductivity, and greatly if their masses differ widely.", "The conductivity is a mean over directions, for the perfect lattice as it is at 0 K, whether or not that survives to this temperature.", "The force constants were fitted to the forces in 142 randomly displaced supercells, with Born charges found by perturbation theory with r²SCAN.", "The strongest bonds set the cubic forces' share, which says little of a loosely held atom.", "The carriers' medians are weighted by the heat that each mode carries, and that of the free path needn't be the product of the other two. These medians follow whichever modes still carry the heat, so more scattering can raise them.", "The carriers' speed along a direction is only its part that way, and the figures that name no direction are of the mean.", "Branches are counted from the lowest at each wavevector.", "The phonons' mesh has 245 wavevectors, and a listed mode's share of the heat is that of all its equivalent wavevectors together. The modes nearest Γ also stand for the longer waves that the mesh misses, so their shares, and those of the lowest frequencies, depend on the mesh.", "Tunnelling between branches is in the conductivity, and is left out of the shares of the heat and of the medians.", "An element's sites are numbered in the order in which the structure lists them.", "Wavevectors q are in the reciprocal axes of the conventional cell.", "The remaining notes are on the crystal's structure and ground state.", "The gap in r²SCAN is typically 20 to 30% too narrow, by our tests."], "caution": "The crystal's structure or ground state is in some doubt; see the notes after the results.", "values": {"conductivity_W_per_m_K": 5.2, "conductivity_by_axis_W_per_m_K": {"a": 7.0, "b": 3.7, "c": 4.1}, "principal_conductivities_W_per_m_K": [2.8, 5.7, 7.1], "isotopically_pure_conductivity_W_per_m_K": 5.2, "conductivity_in_100_nm_grains_W_per_m_K": 3.6, "conductivity_by_axis_within_one_100_nm_grain_W_per_m_K": {"a": 5.1, "b": 2.5, "c": 2.8}, "frequency_below_which_heat_is_carried_in_100_nm_grains_cm-1": {"50%": 81, "90%": 201}, "percent_of_heat_by_the_lowest_three_branches_in_100_nm_grains": 70, "lattice_thermal_diffusivity_mm2_per_s": 1.9, "isochoric_heat_capacity_MJ_per_m3_K": 2.68, "heat_carriers": {"median_free_path_nm": 42, "median_speed_km_per_s": 3.3, "median_lifetime_ps": 8.6, "percent_of_heat_capacity_that_carries_half_the_heat": 0.63}, "heat_carriers_along_the_best_direction": {"median_speed_km_per_s": 2.9, "median_lifetime_ps": 7.8, "percent_of_heat_capacity_that_carries_half_the_heat": 0.45}, "heat_carriers_along_the_worst_direction": {"median_speed_km_per_s": 1.8, "median_lifetime_ps": 9.1, "percent_of_heat_capacity_that_carries_half_the_heat": 0.29}, "frequency_below_which_heat_is_carried_cm-1": {"50%": 66, "90%": 153}, "percent_of_heat_by_frequency_cm-1": {"0 to 50": 27, "50 to 75": 29, "75 to 100": 18, "100 to 125": 10, "125 to 150": 5, "150 to 175": 2, "175 to 200": 1, "200 to 225": 1, "225 to 250": 1, "over 250": 5}, "percent_of_heat_by_branch": {"1": 22, "2": 39, "3": 18, "4": 4, "5": 3, "6": 2, "7 to 72": 11}, "modes_that_carry_the_most_heat": [{"branch": 2, "at": "q = (0, 1/7, 0)", "equivalent_wavevectors": 2, "frequency_cm-1": 34, "speed_km_per_s": 4.4, "lifetime_ps": 58, "percent_of_heat": 5.3}, {"branch": 2, "at": "q = (1/7, 0, 0)", "equivalent_wavevectors": 2, "frequency_cm-1": 46, "speed_km_per_s": 4.7, "lifetime_ps": 27, "percent_of_heat": 3.8}, {"branch": 1, "at": "q = (0, 0, 1/5)", "equivalent_wavevectors": 2, "frequency_cm-1": 29, "speed_km_per_s": 3.2, "lifetime_ps": 44, "percent_of_heat": 2.5}, {"branch": 3, "at": "q = (0, 0, 1/5)", "equivalent_wavevectors": 2, "frequency_cm-1": 63, "speed_km_per_s": 7.3, "lifetime_ps": 8.2, "percent_of_heat": 2.4}, {"branch": 2, "at": "q = (1/7, 1/7, 0)", "equivalent_wavevectors": 2, "frequency_cm-1": 60, "speed_km_per_s": 4.7, "lifetime_ps": 21, "percent_of_heat": 2.3}, {"branch": 3, "at": "q = (0, 1/7, 0)", "equivalent_wavevectors": 2, "frequency_cm-1": 55, "speed_km_per_s": 7.7, "lifetime_ps": 8.0, "percent_of_heat": 2.3}, {"branch": 2, "at": "q = (1/7, 0, −1/5)", "equivalent_wavevectors": 2, "frequency_cm-1": 57, "speed_km_per_s": 4.4, "lifetime_ps": 22, "percent_of_heat": 2.1}, {"branch": 2, "at": "q = (0, 0, 1/5)", "equivalent_wavevectors": 2, "frequency_cm-1": 38, "speed_km_per_s": 4.5, "lifetime_ps": 19, "percent_of_heat": 2.0}], "heat_capacity_weighted_anharmonic_linewidth_percent_of_frequency": 2.5, "cubic_forces_at_classical_thermal_displacements_percent_of_harmonic": 15, "four_phonon_percent_of_heat_carrying_phonons_scattering": 11, "tunnelling_percent_of_conductivity": 9}, "structure": {"cell": {"a": 4.924, "b": 6.202, "c": 7.895, "alpha": 74.67, "beta": 90.84, "gamma": 90.46}, "sites": [["Li", "2i", 0.1761, 0.5335, 0.26], ["Li", "2i", 0.1659, 0.2425, 0.6085], ["Li", "2i", 0.3223, 0.4021, 0.9259], ["Ga", "2i", 0.3541, 0.0512, 0.2688], ["B", "2i", 0.1613, 0.8248, 0.9105], ["B", "2i", 0.3408, 0.6742, 0.5703], ["O", "2i", 0.1217, 0.1737, 0.0902], ["O", "2i", 0.2063, 0.5111, 0.6832], ["O", "2i", 0.2236, 0.7833, 0.4078], ["O", "2i", 0.2995, 0.6684, 0.0305], ["O", "2i", 0.2895, 0.9857, 0.778], ["O", "2i", 0.3894, 0.2661, 0.3985]], "relaxed_in": "r²SCAN", "starting_structure": "a calculated one from the Materials Project"}, "ground_state": {"method": "r²SCAN", "program": "dft", "energy_above_hull_meV_per_atom": 14, "magnetic_order": "none"}, "notes_on_the_results": {"notes": ["The direction of the lowest principal value lies 34° from b.", "The conductivity would be 13% higher without four-phonon scattering, and unchanged in the relaxation-time approximation.", "Our own correction for the longest sound waves, which phono3py's mesh samples poorly, gives 17% of the conductivity.", "The grains' walls are taken to scatter every phonon. The conductivity in grains includes 0.47 W/(m K) of tunnelling, which was calculated again with the walls' scattering added to the modes' widths. The values by axis within one grain include tunnelling.", "Tunnelling isn't calculated again for the mean values without four-phonon scattering and with one isotope of each element, but is held at 0.47 W/(m K).", "By the fitted force constants, the lowest optical mode at Γ is 92 cm⁻¹, with 53% of its kinetic energy on Ga and 38% on O (14% on O3); and the lowest mode of the waves that double the cell, at q = (0, 0, 1/2), is 61 cm⁻¹, moving the atoms mostly along b, with 47% of its kinetic energy on Ga and 38% on O (11% on O3 and 10% on O6). A mode can be low because its atoms are heavy, so these shares needn't show which atom is held most loosely.", "A separate calculation of its harmonic spectrum, by frozen waves, found no imaginary mode at its own wavevectors.", "The remaining notes are on the crystal's structure and ground state.", "The crystal's relaxation moved far from the starting structure."]}, "run_times": {"this_property": ["Drawing of randomly displaced supercells: 6 s on 4 vCPUs (AMD EPYC).", "r²SCAN single point, 128 runs: from 5 s (72 atoms, 6 k-points) to 20 s (120 atoms, 2×2×2 k-mesh) on 16 vCPUs (AMD EPYC), summing to 22 min.", "r²SCAN single point, 18 runs (72 atoms, 4 k-points): 12 to 17 s each on 4 vCPUs (AMD EPYC), summing to 4.2 min.", "r²SCAN DFPT permittivity and Born charges with their ground state (24 atoms, 48 k-points, further k-points of its own for the field's response): 11 s on 16 vCPUs (AMD EPYC).", "phono3py and FourPhonon, phonon Boltzmann transport with three-phonon scattering and randomly sampled four-phonon processes, after a fit of force constants to given forces (24 atoms, 245 three-phonon q-points): 23 min on 16 vCPUs (AMD EPYC).", "Together these used 12 vCPU-hours."]}}